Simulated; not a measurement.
{"formula": "LaCuMg2S4", "space_group": "Cmcm", "property": "large polarons", "method": {"name": "r²SCAN, by Fröhlich's model and Feynman's solution of it, from the band masses, the Born charges and the vibrations at Γ", "program": "dft", "known_error": "In our tests on six simple semiconductors and halides, the electrons' coupling lay within 20% of the value that follows from measurements in five (listed by Devreese, arXiv:cond-mat/0004497) and was half of it in CuCl (whose measured phonon we took from memory), and holes, edges of d or f bands and compounds of Pb, Bi or Po weren't tested."}, "notes": ["Masses are in electron masses, at the polar phonons' energy from each band edge, and α is the Fröhlich coupling. The model leaves out short-range forces, which can trap a carrier whatever its α.", "Here k is in the reciprocal vectors of the cell that is given.", "The remaining notes are on the crystal's structure and ground state.", "r²SCAN puts Cu's and Ag's filled d levels too high, so such a compound's gap is typically 0.6 to 1.1 eV too narrow, and can close."], "caution": "Some of these results are doubtful; see the notes after them.", "values": {"electron_frohlich_coupling": null, "electron_polaron_binding_meV": null, "electron_polaron_mass_m_e": null, "hole_frohlich_coupling": null, "hole_polaron_binding_meV": null, "hole_polaron_mass_m_e": null, "mean_longitudinal_polar_phonon_meV": null}, "structure": {"cell": {"a": 3.838, "b": 12.507, "c": 12.87}, "sites": [["La", "4c", 0, 0.1185, 0.25], ["Cu", "4c", 0, 0.8494, 0.25], ["Mg", "8f", 0, 0.3734, 0.0553], ["S", "4a", 0, 0, 0], ["S", "4c", 0, 0.4465, 0.25], ["S", "8f", 0, 0.271, 0.6143]], "relaxed_in": "r²SCAN", "starting_structure": "a calculated one from the Alexandria database"}, "ground_state": {"method": "r²SCAN", "program": "dft", "energy_above_hull_meV_per_atom": 48, "magnetic_order": "none"}, "notes_on_the_results": {"notes": ["A vibration at Γ is imaginary, at 46i cm⁻¹, so the crystal would distort. That vibration's kinetic energy is 57% S and 32% La.", "ε∞ is 6.56. What follows is for the undistorted crystal, and leaves out any vibration that stays imaginary with the long wave's own field. By the others, 1/ε∞ − 1/ε₀, as a mean over directions, is 0.100. The longitudinal polar modes that screen most lie between 23 and 45 meV. Of all this, only ε∞ counts as a value.", "Electrons, at the zone-boundary point k = (0, 1, 0): the conductivity mass is 0.50, and α uses ⟨√m⟩² = 0.51. Summed over the polar modes, α is 1.40, and with a mean phonon of 36 meV the length √(ħ/2mω) is 14.4 Å. The polaron is bound by 51.7 meV, and its mass is 0.65. None of these numbers for the electrons counts as a value, since the crystal would distort.", "Holes, at Γ: the conductivity mass is 0.79, and α uses ⟨√m⟩² = 0.87. Summed over the polar modes, α is 1.85, and with a mean phonon of 36 meV the length √(ħ/2mω) is 11.0 Å. The polaron is bound by 68.3 meV, and its mass is 1.2. With the band's anisotropy, the coupling is taken to add to the polaron's mass as α = 2.08 would in a round band. By direction and band, the masses run from about 0.39 to 1.4 or more, so one mass stands for them only roughly. None of these numbers for the holes counts as a value, since the crystal would distort.", "With so narrow a calculated gap, ε∞ and a light band's mass can be far off, and the polarons' values with them."]}, "run_times": {"this_property": ["r²SCAN DFPT Γ-point phonons, permittivity and Born charges with their ground state (16 atoms, 80 k-points, further k-points of its own for the field's response): 83 s on 16 vCPUs (Intel Xeon).", "r²SCAN single point with band energies, 2 runs (16 atoms, 40 k-points, bands at 56 k-points): 14 to 15 s each on 16 vCPUs.", "Together these used 30 vCPU-minutes."]}}